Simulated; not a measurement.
{"formula": "TaNiIr2", "space_group": "P4/mmm", "property": "magnetic ground state among collinear orders", "method": {"name": "r²SCAN", "program": "dft", "known_error": "On metals of V to Ni other than oxides and halides in our tests, it told rightly whether a magnet has a net moment or is an antiferromagnet in 82 of 96, made strong magnets' net moments 14% too large on average, and gave moments to 13 of 22 that have no magnetic order. Its competing phases and elements may have used any of our builds. Put on one zero, their energies agreed within 0.13 meV per atom in nine of ten, but about one magnetic run in fifty ended in another state."}, "notes": ["The moments are spins alone, and a site's is that within a sphere whose radius is about 0.4 of its atom's shortest bond.", "The values with spin–orbit coupling rest on a further run, with no atom moved and the spins started along c. All the others leave it out.", "Moments that are too large can reverse the polarisation's sign, as they do in iron.", "In our tests r²SCAN made most magnetic metals' net moments too large, a few by over half. A weak moment can be several times too large, and even a large one may not be real."], "caution": "Some of these results are doubtful; see the notes after them.", "structure": {"cell": {"a": 3.893, "c": 3.709}, "sites": [["Ta", "1a", 0, 0, 0], ["Ni", "1c", 0.5, 0.5, 0], ["Ir", "2e", 0, 0.5, 0.5]], "relaxed_in": "r²SCAN", "starting_structure": "a calculated one from the Alexandria database"}, "values": {"magnetic_order": "ferromagnetic", "kind_of_order_is_decided_in_this_method": true, "net_moment_μB_per_formula_unit": 0.7, "magnetisation_T": 0.15, "site_moments_μB": {"Ta": -0.07, "Ni": 0.47, "Ir": 0.19}, "spin_polarisation_at_fermi_level_percent": -32, "with_spin_orbit": {"sizes_of_spin_moments_μB": {"Ni": 0.46, "Ir": 0.19}, "net_spin_moment_μB_per_formula_unit": 0.68}, "without_it_on_the_same_k_points": {"sizes_of_spin_moments_μB": {"Ni": 0.47, "Ir": 0.19}, "net_spin_moment_μB_per_formula_unit": 0.69}, "list_of_orders": [{"order": "parallel spins", "energy_meV_per_magnetic_atom": 0}, {"order": "no moments", "energy_meV_per_magnetic_atom": 31}]}, "ground_state": {"method": "r²SCAN", "program": "dft", "energy_above_hull_meV_per_atom": 38}, "notes_on_the_results": {"notes": ["By their coarse meshes of k-points, the list's energies can be several meV off.", "The polarisation is averaged over about 0.1 eV, and is negative since it favours the minority spin.", "This is the lowest state found from 11 collinear starts. The list's distances and energies, per Ni, are from rougher runs with fewer k-points, on the structure relaxed from parallel spins. With the two compared states relaxed and with the full k-points, the best other state lies 34 meV per Ni higher."]}}